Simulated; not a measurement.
{"series": "Core levels of the products of the adsorption of the hydrides of Si, P, S and Cl on bare β-Ga₂O₃(010)", "what_changes": "the element", "about": "These values are gathered from the members' own records, and the series may have further members that aren't given here. A pair of members is compared in the methods that have both. The methods disagree on it if two put it in opposite orders, each by more than any stated margin, and it's otherwise too close to tell if one is within that margin. Signs are counted likewise. A percentage is null where the mean size is within the margin. Agreement between methods doesn't show that they're right.", "quantities": [{"quantity": "shift of the named atom's line from the free molecule's, in eV", "methods_and_checks": ["Plane-wave PAW DFT in VASP 6.6.1, as the difference of total energies with and without a core hole, corrected on a surface for the hole's periodic images. Each functional takes the same structure, which r²SCAN+rVV10 in our DFT code relaxed, mostly from a learned potential's proposal. Each element's binding energies are tied to one measured line, so the functionals' agreement on their size shows little, and it's their changes between members that test them. The runs have a frozen core, and on our test molecules r²SCAN's 2p shifts of Al, Si, P and S were on average 6 to 7% larger than all-electron PySCF's, by up to 0.6 eV, and some metals' were off by as large a share or more. A small shift whose initial- and final-state parts nearly cancel can be off by a larger one. A member with unlike atoms of an element gives the sort that its note names. Unless the quantity names an element, that atom can be of another element from one member to the next, as the one that binds comes first. Outside metals each face has its own zero, its vacuum level, so a change of binding energy between faces includes that of their potentials, and spectra wouldn't show it as it stands. Members can differ in their site and coverage, and their own records have the known errors."], "members": [{"member": "SiH4", "note": "2p3/2 of Si in SiH3, bonded to 3 H, and to O of the surface; counted from free SiH4's Si bonded to 4 H; its sort is unchecked against measurements", "r²SCAN": 0.03, "HSE06": 0.08, "PBEsol": -0.1}, {"member": "H2S", "note": "2p3/2 of S in SH, bonded to H, and to 2 Ga of the surface; counted from free H2S's S bonded to 2 H; its sort is unchecked against measurements", "r²SCAN": -1.23, "HSE06": -1.2, "PBEsol": -1.22}, {"member": "HCl", "note": "2p3/2 of Cl, bonded to Ga of the surface; counted from free HCl's Cl bonded to H; its sort is unchecked against measurements", "r²SCAN": -2.78, "HSE06": -2.81, "PBEsol": -2.74}], "agreement": {"margin": 0.1, "all methods": {"on_each_member's_sign": {"agree": 2, "disagree": 0, "too_close_to_tell": 1}, "on_each_pair's_order": {"agree": 3, "disagree": 0}}, "HSE06 against r²SCAN": {"on_each_member's_sign": {"agree": 2, "disagree": 0, "too_close_to_tell": 1}, "on_each_pair's_order": {"agree": 3, "disagree": 0}, "mean_difference": 0.0167, "mean_absolute_difference_as_percent_of_the_mean_size": 2.7, "mean_absolute_difference_in_changes_between_members_as_percent_of_their_mean_size": 2.8}, "PBEsol against r²SCAN": {"on_each_member's_sign": {"agree": 2, "disagree": 0, "too_close_to_tell": 1}, "on_each_pair's_order": {"agree": 3, "disagree": 0}, "mean_difference": -0.0267, "mean_absolute_difference_as_percent_of_the_mean_size": 4.5, "mean_absolute_difference_in_changes_between_members_as_percent_of_their_mean_size": 6.0}}}, {"quantity": "shift from the substrate's own line, of a surface atom that the species has changed, in eV", "methods_and_checks": ["Plane-wave PAW DFT in VASP 6.6.1, as the difference of total energies with and without a core hole, corrected on a surface for the hole's periodic images. Each functional takes the same structure, which r²SCAN+rVV10 in our DFT code relaxed, mostly from a learned potential's proposal. Each element's binding energies are tied to one measured line, so the functionals' agreement on their size shows little, and it's their changes between members that test them. The runs have a frozen core, and on our test molecules r²SCAN's 2p shifts of Al, Si, P and S were on average 6 to 7% larger than all-electron PySCF's, by up to 0.6 eV, and some metals' were off by as large a share or more. A small shift whose initial- and final-state parts nearly cancel can be off by a larger one. A member with unlike atoms of an element gives the sort that its note names. Unless the quantity names an element, that atom can be of another element from one member to the next, as the one that binds comes first. Outside metals each face has its own zero, its vacuum level, so a change of binding energy between faces includes that of their potentials, and spectra wouldn't show it as it stands. Members can differ in their site and coverage, and their own records have the known errors."], "members": [{"member": "SiH4", "note": "1s of surface O bonded to 2 Ga, and to Si of the species; its sort is unchecked against measurements", "r²SCAN": 1.07, "HSE06": 1.06, "PBEsol": 1.0}, {"member": "H2S", "note": "2p3/2 of surface Ga bonded to 3 O, and to S of the species; its sort is unchecked against measurements", "r²SCAN": -0.06, "HSE06": -0.09, "PBEsol": 0.0}, {"member": "HCl", "note": "2p3/2 of surface Ga bonded to 3 O, and to Cl of the species; its sort is unchecked against measurements", "r²SCAN": 0.0, "HSE06": -0.05, "PBEsol": 0.04}], "agreement": {"margin": 0.1, "all methods": {"on_each_member's_sign": {"agree": 1, "disagree": 0, "too_close_to_tell": 2}, "on_each_pair's_order": {"agree": 2, "disagree": 0, "too_close_to_tell": 1}}, "HSE06 against r²SCAN": {"on_each_member's_sign": {"agree": 1, "disagree": 0, "too_close_to_tell": 2}, "on_each_pair's_order": {"agree": 2, "disagree": 0, "too_close_to_tell": 1}, "mean_difference": -0.03, "mean_absolute_difference_as_percent_of_the_mean_size": 8.0, "mean_absolute_difference_in_changes_between_members_as_percent_of_their_mean_size": 3.5}, "PBEsol against r²SCAN": {"on_each_member's_sign": {"agree": 1, "disagree": 0, "too_close_to_tell": 2}, "on_each_pair's_order": {"agree": 2, "disagree": 0, "too_close_to_tell": 1}, "mean_difference": 0.01, "mean_absolute_difference_as_percent_of_the_mean_size": 15.0, "mean_absolute_difference_in_changes_between_members_as_percent_of_their_mean_size": 11.5}}}]}